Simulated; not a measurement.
{"series": "Ions by the loss of PH3 from Hf(PH3)X4, in the gas", "what_changes": "the ligand X", "about": "These values are gathered from the members' own records, and the series may have further members that aren't given here. A pair of members is compared in the methods that have both. The methods disagree on it if two put it in opposite orders, each by more than any stated margin, and it's otherwise too close to tell if one is within that margin. Signs are counted likewise. A percentage is null where the mean size is within the margin. Agreement between methods doesn't show that they're right.", "quantities": [{"quantity": "the threshold at 0 K of dissociative ionisation, in eV", "methods_and_checks": ["A threshold is the least energy that an electron has to bring for the parts at rest, with no barrier or resonance calculated, and a negative one means that the step gives out energy. Single points in PySCF, in a triple-zeta basis with diffuse functions (quadruple zeta for CCSD(T)), on ωB97X-D3(BJ) structures, with a shared spin–orbit shift and, unless the value is vertical, zero-point energy. A member may never have been made. Each ion has the lowest form that any start reached. Other isomers weren't searched for, and may lie lower. The check that follows covers only the members that are marked as within it. On 16 measured thresholds of dissociative ionisation (of halomethanes, three hydrides and three carbonyls), ωB97M-V is off by a mean of 0.25 eV (2.1%), which passes the limit of 3% that was set beforehand, as do its trends."], "members": [{"member": "e⁻ + HfF4(PH3) → HfF4⁺ + PH3 + 2 e⁻ (X = F)", "ωB97M-V": 14.43, "PBE0-D3(BJ)": 14.28, "r²SCAN-D4": 14.13, "B2GP-PLYP-D3(BJ)": 14.76, "CCSD(T)": 14.74}, {"member": "e⁻ + HfCl4(PH3) → HfCl4⁺ + PH3 + 2 e⁻ (X = Cl)", "ωB97M-V": 11.79, "PBE0-D3(BJ)": 11.68, "r²SCAN-D4": 11.59, "B2GP-PLYP-D3(BJ)": 11.93, "CCSD(T)": 11.9}, {"member": "e⁻ + Hf(OMe)4(PH3) → Hf(OMe)4⁺ + PH3 + 2 e⁻ (X = OMe, methoxo)", "ωB97M-V": 9.21, "PBE0-D3(BJ)": 9.05, "r²SCAN-D4": 8.86, "B2GP-PLYP-D3(BJ)": 9.35}], "agreement": {"margin": 0.05, "all methods": {"on_each_member's_sign": {"agree": 3, "disagree": 0}, "on_each_pair's_order": {"agree": 3, "disagree": 0}}, "PBE0-D3(BJ) against ωB97M-V": {"on_each_member's_sign": {"agree": 3, "disagree": 0}, "on_each_pair's_order": {"agree": 3, "disagree": 0}, "mean_difference": -0.14, "mean_absolute_difference_as_percent_of_the_mean_size": 1.2, "mean_absolute_difference_in_changes_between_members_as_percent_of_their_mean_size": 1.0}, "r²SCAN-D4 against ωB97M-V": {"on_each_member's_sign": {"agree": 3, "disagree": 0}, "on_each_pair's_order": {"agree": 3, "disagree": 0}, "mean_difference": -0.283, "mean_absolute_difference_as_percent_of_the_mean_size": 2.4, "mean_absolute_difference_in_changes_between_members_as_percent_of_their_mean_size": 2.9}, "B2GP-PLYP-D3(BJ) against ωB97M-V": {"on_each_member's_sign": {"agree": 3, "disagree": 0}, "on_each_pair's_order": {"agree": 3, "disagree": 0}, "mean_difference": 0.203, "mean_absolute_difference_as_percent_of_the_mean_size": 1.7, "mean_absolute_difference_in_changes_between_members_as_percent_of_their_mean_size": 3.6}, "CCSD(T) against ωB97M-V": {"on_each_member's_sign": {"agree": 2, "disagree": 0}, "on_each_pair's_order": {"agree": 1, "disagree": 0}, "mean_difference": 0.21, "mean_absolute_difference_as_percent_of_the_mean_size": 1.6, "mean_absolute_difference_in_changes_between_members_as_percent_of_their_mean_size": 7.6}}}, {"quantity": "the threshold at 0 K of dissociative attachment, with the electron on what remains, in eV", "methods_and_checks": ["A threshold is the least energy that an electron has to bring for the parts at rest, with no barrier or resonance calculated, and a negative one means that the step gives out energy. Single points in PySCF, in a triple-zeta basis with diffuse functions (quadruple zeta for CCSD(T)), on ωB97X-D3(BJ) structures, with a shared spin–orbit shift and, unless the value is vertical, zero-point energy. A member may never have been made. Each ion has the lowest form that any start reached. Other isomers weren't searched for, and may lie lower. Thresholds of attachment aren't checked against measurements."], "members": [{"member": "e⁻ + HfF4(PH3) → HfF4⁻ + PH3 (X = F)", "ωB97M-V": 0.01, "PBE0-D3(BJ)": 0.0, "r²SCAN-D4": -0.02, "B2GP-PLYP-D3(BJ)": 0.1, "CCSD(T)": 0.0}, {"member": "e⁻ + HfCl4(PH3) → HfCl4⁻ + PH3 (X = Cl)", "ωB97M-V": -0.8, "PBE0-D3(BJ)": -0.67, "r²SCAN-D4": -0.73, "B2GP-PLYP-D3(BJ)": -0.55, "CCSD(T)": -0.74}, {"member": "e⁻ + Hf(OMe)4(PH3) → Hf(OMe)4⁻ + PH3 (X = OMe, methoxo)", "ωB97M-V": 0.86, "PBE0-D3(BJ)": 0.82, "r²SCAN-D4": 0.72, "B2GP-PLYP-D3(BJ)": 1.0}], "agreement": {"margin": 0.05, "all methods": {"on_each_member's_sign": {"agree": 2, "disagree": 0, "too_close_to_tell": 1}, "on_each_pair's_order": {"agree": 3, "disagree": 0}}, "PBE0-D3(BJ) against ωB97M-V": {"on_each_member's_sign": {"agree": 2, "disagree": 0, "too_close_to_tell": 1}, "on_each_pair's_order": {"agree": 3, "disagree": 0}, "mean_difference": 0.0267, "mean_absolute_difference_as_percent_of_the_mean_size": 10.8, "mean_absolute_difference_in_changes_between_members_as_percent_of_their_mean_size": 10.2}, "r²SCAN-D4 against ωB97M-V": {"on_each_member's_sign": {"agree": 2, "disagree": 0, "too_close_to_tell": 1}, "on_each_pair's_order": {"agree": 3, "disagree": 0}, "mean_difference": -0.0333, "mean_absolute_difference_as_percent_of_the_mean_size": 14.4, "mean_absolute_difference_in_changes_between_members_as_percent_of_their_mean_size": 12.7}, "B2GP-PLYP-D3(BJ) against ωB97M-V": {"on_each_member's_sign": {"agree": 2, "disagree": 0, "too_close_to_tell": 1}, "on_each_pair's_order": {"agree": 3, "disagree": 0}, "mean_difference": 0.16, "mean_absolute_difference_as_percent_of_the_mean_size": 28.7, "mean_absolute_difference_in_changes_between_members_as_percent_of_their_mean_size": 9.6}, "CCSD(T) against ωB97M-V": {"on_each_member's_sign": {"agree": 1, "disagree": 0, "too_close_to_tell": 1}, "on_each_pair's_order": {"agree": 1, "disagree": 0}, "mean_difference": 0.025, "mean_absolute_difference_as_percent_of_the_mean_size": 8.6, "mean_absolute_difference_in_changes_between_members_as_percent_of_their_mean_size": 8.6}}}]}